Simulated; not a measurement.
{"formula": "BiFeO", "space_group": "P2/c", "property": "surface energy and work function", "of": {"face": "(1 0 -1)", "terminations": ["Bi, with Bi at 1.13 Å and Fe at 2.47 Å beneath it as cut", "Fe, with O at 0.80 Å, O at 1.17 Å and Fe at 1.96 Å beneath it as cut"]}, "method": {"name": "r²SCAN+rVV10 on a slab", "program": "dft"}, "notes": ["The cut isn't flat, but goes round some atoms.", "The cut breaks 5.2 Bi–Bi (3.11 Å), 5.2 Bi–Fe (2.93 Å) and 5.2 Fe–O (1.94 Å) bonds per nm², for the two new faces together.", "The slab's two sides differ, so its energy and stress are their means, and any pair of numbers is in the order of the terminations.", "The slab is bare and stoichiometric. A learned potential (PET-OMat) chose its cut and starting positions, from which r²SCAN+rVV10 relaxed it, with its middle held.", "The values leave out spin–orbit coupling.", "The remaining notes are on the crystal's structure and ground state.", "Without a U, r²SCAN+rVV10 can turn an insulating oxide or halide with moments into a metal.", "r²SCAN+rVV10 can give a metal moments that are too large, or that the real one lacks, and can choose the wrong order.", "r²SCAN puts the magnetic metals Cr, Fe and Co too low in energy beside many of their compounds, so this crystal's energy above the hull may be too high."], "caution": "Some of these results are doubtful; see the notes after them.", "structure": {"cell": {"a": 11.429, "b": 3.154, "c": 6.198, "beta": 98.93}, "sites": [["Bi", "4g", 0.1471, 0.0418, 0.0494], ["Fe", "4g", 0.393, 0.2353, 0.5631], ["O", "4g", 0.4114, 0.2508, 0.8796]], "relaxed_in": "r²SCAN+rVV10", "starting_structure": "a calculated one from the Alexandria database", "slab": {"atoms": 48, "thickness_A": 11.5, "surface_cell": {"a": 6.31, "b": 12.53, "gamma": 75.4}}}, "values": {"mean_surface_energy_J_per_m2": null, "work_function_eV": null}, "ground_state": {"method": "r²SCAN+rVV10", "program": "dft", "energy_above_hull_meV_per_atom": 233, "magnetic_order": "antiferromagnetic"}, "notes_on_the_results": {"notes": ["More than 3.5 Å below the face, neighbouring atoms move 2.4 Å against each other as the slab relaxes, so it may no longer be a piece of this crystal. So its figures are unreliable, and none is given as a value.", "The remaining notes are on the crystal's structure and ground state.", "The crystal's relaxation began in space group R-3m with 6 atoms in the primitive cell, and didn't keep that symmetry.", "Against the structure on which the magnetic orders were first compared, the lowest one's relaxation strains the crystal by up to 6.7% and shifts atoms by up to 0.85 Å."], "on_the_method": {"known_error": "None applies, since it gives no value."}}, "run_times": {"this_property": ["The learned potential PET-OMat, first guess at the structure, which DFT may not use (24 atoms): 15 s on 4 vCPUs (AMD EPYC).", "The learned potential PET-OMat, screening and relaxations of candidate slabs, 5 runs: from 12 s (at most 113 atoms) to 7.1 min (at most 96 atoms, 11 faces) on 16 vCPUs, summing to 20 min.", "r²SCAN+rVV10 relaxation in a fixed cell (96 atoms, 12 k-points, spin-polarised, cell with vacuum, 18 steps): 32 min on 32 vCPUs (AMD EPYC).", "r²SCAN+rVV10 relaxation in a fixed cell, 3 runs (48 atoms, spin-polarised, cell with vacuum): from 7.1 min (18 k-points, 10 steps) to 16 min (18 k-points, 23 steps) on 16 vCPUs (AMD EPYC), summing to 31 min.", "r²SCAN+rVV10 single point (96 atoms, 27 k-points, spin-polarised, cell with vacuum): 8.8 min on 32 vCPUs (AMD EPYC).", "r²SCAN+rVV10 single point, 6 runs (spin-polarised): from 3.0 min (24 atoms, 495 k-points) to 6.6 min (48 atoms, 45 k-points, cell with vacuum) on 16 vCPUs (AMD EPYC), summing to 31 min.", "Together these used 43 vCPU-hours.", "These runs were for 4 cuts of its faces together."]}}